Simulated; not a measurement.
{"formula": "Nb2Ru3Sn2", "space_group": "R3m", "property": "Seebeck coefficient against doping and temperature", "of": {"carriers": "electrons"}, "method": {"name": "Boltzmann equation at a constant relaxation time, on r²SCAN's bands with spin–orbit coupling", "program": "The DFT code and BoltzTraP2 26.3.1", "known_error": "In our tests on 18 doped crystals with gaps under 1 eV in r²SCAN, it missed 76 measured coefficients by 24 μV/K in the median, and nine in ten by under 100."}, "notes": ["BoltzTraP2 interpolated the bands from 220 k-points that symmetry leaves distinct, and misses further points near the edges by about 2 meV.", "In an intermetallic compound of a transition metal, HSE06 can make the gap far too wide.", "The undoped values hang on the gap, and the coefficient above all on the assumption that electrons and holes have the same relaxation time.", "Each mass is that of one parabolic band with as many electrons and the same conductivity or Seebeck coefficient. Those are of the electrons alone, and count the undoped crystal's own among them.", "The values without an axis are for grains of all orientations side by side.", "While one sign of carrier conducts, the coefficient depends on how the relaxation time changes with energy, and not on its length. The second set of values has scattering in proportion to the density of states, which in doped crystals missed measurements by more, nearly always falling short, and sometimes had the wrong sign.", "The highest power factor is sought among the dopings of 10¹⁷ to 10²¹ per cm³ that give the coefficient the carriers' own sign, and leave the Fermi level within 0.5 eV of the gap.", "Doping only moves the Fermi level in the static crystal's bands, which is crude at 10²¹ per cm³. Phonon drag and polarons are left out, and whether the crystal can be so doped or so heated isn't calculated.", "The remaining notes are on the crystal's structure and ground state.", "In an intermetallic compound, boride, carbide or silicide of a transition metal, the gap in r²SCAN can be too wide as well as too narrow."], "caution": "Some of these results are doubtful; see the notes after them.", "values": {"net_doping_per_cm3": [1e+18, 1e+19, 1e+20, 1e+21], "seebeck_coefficient_microvolt_per_K": {"300 K": [-430, -248, -91, -19], "600 K": [-142, -248, -157, -42], "900 K": [-75, -108, -182, -71]}, "seebeck_coefficient_with_scattering_by_density_of_states_microvolt_per_K": {"300 K": [-380, -196, -52, 18], "600 K": [-246, -241, -102, 22], "900 K": [-175, -178, -134, 7]}, "seebeck_coefficient_by_axis_microvolt_per_K": {"a": {"300 K": [-431, -248, -91, -18], "600 K": [-121, -240, -157, -43], "900 K": [-45, -83, -178, -74]}, "c": {"300 K": [-428, -248, -91, -19], "600 K": [-177, -260, -158, -40], "900 K": [-127, -153, -188, -66]}}, "conductivity_over_relaxation_time_1e18_per_ohm_m_s": {"300 K": [0.094, 0.91, 8.1, 45], "600 K": [0.68, 1.1, 7.4, 41], "900 K": [2.8, 2.9, 6.7, 34]}, "conductivity_over_relaxation_time_by_axis_1e18_per_ohm_m_s": {"a": {"300 K": [0.086, 0.83, 7.4, 41], "600 K": [0.64, 1.0, 6.7, 37], "900 K": [2.6, 2.8, 6.1, 31]}, "c": {"300 K": [0.11, 1.1, 9.5, 55], "600 K": [0.77, 1.3, 8.7, 49], "900 K": [3.0, 3.2, 7.8, 40]}}, "undoped_seebeck_coefficient_microvolt_per_K": {"300 K": -236, "600 K": -119, "900 K": -70}, "undoped_seebeck_coefficient_with_scattering_by_density_of_states_microvolt_per_K": {"300 K": -394, "600 K": -242, "900 K": -174}, "undoped_seebeck_coefficient_by_axis_microvolt_per_K": {"a": {"300 K": -269, "600 K": -97, "900 K": -41}, "c": {"300 K": -189, "600 K": -157, "900 K": -123}}, "undoped_conductivity_over_relaxation_time_1e18_per_ohm_m_s": {"300 K": 0.017, "600 K": 0.66, "900 K": 2.7}, "undoped_conductivity_over_relaxation_time_by_axis_1e18_per_ohm_m_s": {"a": {"300 K": 0.015, "600 K": 0.62, "900 K": 2.6}, "c": {"300 K": 0.022, "600 K": 0.74, "900 K": 3.0}}, "undoped_carriers_of_each_sign_per_cm3": {"300 K": 1.4e+17, "600 K": 5.8e+18, "900 K": 2.8e+19}, "fermi_level_above_the_conduction_band_bottom_eV": {"300 K": [-0.07, 0.0, 0.1, 0.38], "600 K": [-0.1, -0.06, 0.08, 0.35], "900 K": [-0.08, -0.07, 0.03, 0.31]}, "conductivity_mass_in_electron_masses": {"300 K": [0.31, 0.31, 0.35, 0.62], "600 K": [0.35, 0.35, 0.38, 0.69], "900 K": [0.43, 0.43, 0.46, 0.82]}, "seebeck_mass_in_electron_masses": {"300 K": [0.66, 0.67, 0.69, 0.62], "600 K": [0.69, 0.69, 0.71, 0.71], "900 K": [0.74, 0.74, 0.75, 0.81]}, "highest_power_factor_over_relaxation_time_1e10_W_per_m_K2_s": {"300 K": 7.3, "600 K": 18, "900 K": 27}, "doping_at_that_power_factor_per_cm3": {"300 K": 4e+19, "600 K": 1e+20, "900 K": 3e+20}, "seebeck_coefficient_at_that_power_factor_microvolt_per_K": {"300 K": -140, "600 K": -145, "900 K": -140}, "gap_of_these_bands_eV": 0.26}, "structure": {"cell": {"a": 4.44, "c": 21.544}, "sites": [["Nb", "3a", 0, 0, 0], ["Nb", "3a", 0, 0, 0.4931], ["Ru", "3a", 0, 0, 0.1235], ["Ru", "3a", 0, 0, 0.6191], ["Ru", "3a", 0, 0, 0.8717], ["Sn", "3a", 0, 0, 0.2535], ["Sn", "3a", 0, 0, 0.7425]], "relaxed_in": "r²SCAN", "starting_structure": "a calculated one from the Open Quantum Materials Database"}, "ground_state": {"method": "r²SCAN", "program": "dft", "energy_above_hull_meV_per_atom": 0, "magnetic_order": "none"}, "notes_on_the_results": {"notes": ["The undoped crystal's own electrons and holes change the coefficient by 10 μV/K or more up to 10¹⁸ per cm³ at 300 K, up to 10¹⁹ at 600 K and up to 10²⁰ at 900 K, and the second set's often at heavier doping and lower temperature too. Those values hang on the gap, and on giving electrons and holes the same relaxation time. HSE06 gives these bands a gap of 0.69 eV.", "The bands have a gap of 0.26 eV, against a gap of 0.27 eV without spin–orbit coupling.", "Within 0.3 eV of their bottom, the conduction bands have minima at the zone-boundary point k = (0, 0.5, 1) (3 valleys). Here k is in the reciprocal axes of the conventional cell. Valleys with a barrier of under 15 meV between them count as one."]}, "run_times": {"this_property": ["r²SCAN+SOC single point with band energies, 3 runs (7 atoms, 196 k-points): from 14 s (bands at 42 k-points) to 21 s (bands at 111 k-points) on 16 vCPUs (AMD EPYC), summing to 55 s.", "BoltzTraP2, band interpolation and Boltzmann transport (7 atoms, 18 bands, 220 irreducible k-points): 8 s on 4 vCPUs (Intel Xeon).", "BoltzTraP2, band interpolation and search for valleys (7 atoms, 18 bands, 220 irreducible k-points): 3 s on 4 vCPUs (Intel Xeon).", "Together these used 15 vCPU-minutes."]}}